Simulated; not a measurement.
{"formula": "Ba6ZnAl", "space_group": "I4/mmm", "property": "surface energy and work function", "of": {"face": "(1 0 1)", "terminations": ["Ba, with Al at 0.49 Å beneath it as cut", "Ba, with Ba at 0.98 Å and Zn at 1.47 Å beneath it as cut"]}, "method": {"name": "r²SCAN on a slab", "program": "dft", "known_error": "In our r²SCAN tests on four faces of Fe and Ni, work functions were 0.25 to 1.0 eV too low, and Fe's mean surface energy matched measurement; other magnets' are untested."}, "notes": ["The slab was started in the crystal's magnetic order, and no other was tried at the face.", "The surface stress is rough: in our test on one face of a metal, it went from 0.8 to 1.9 N/m with the mesh and the thickness.", "The cut breaks 17.3 Ba–Ba (4.23 to 4.84 Å), 2.9 Ba–Al (3.55 Å) and 2.9 Ba–Zn (3.55 Å) bonds per nm², for the two new faces together.", "The slab's two sides differ, so its energy and stress are their means, and any pair of numbers is in the order of the terminations.", "The slab is bare and stoichiometric. A learned potential (PET-OMat) chose its cut and starting positions, from which r²SCAN relaxed it, with its middle held. A reconstruction may have been missed, and no other thickness was tried.", "The remaining notes are on the crystal's structure and ground state.", "r²SCAN can give a metal moments that are too large, or that the real one lacks, and can choose the wrong order."], "caution": "Some of these results are doubtful; see the notes after them.", "structure": {"cell": {"a": 5.98, "c": 22.448}, "sites": [["Ba", "4e", 0, 0, 0.2545], ["Ba", "8g", 0, 0.5, 0.0849], ["Zn", "2a", 0, 0, 0], ["Al", "2b", 0, 0, 0.5]], "relaxed_in": "r²SCAN", "starting_structure": "a calculated one from the Alexandria database", "slab": {"atoms": 16, "thickness_A": 11.6, "surface_cell": {"a": 5.98, "b": 11.99, "gamma": 104.4}}}, "values": {"mean_surface_energy_J_per_m2": 0.4, "work_function_eV": [2.44, 2.29], "mean_tensile_surface_stress_averaged_over_directions_N_per_m": 0.4, "outer_atoms_move_out_from_slab_middle_A": [{"Ba": 0.01}, {"Ba": 0.0}]}, "ground_state": {"method": "r²SCAN", "program": "dft", "energy_above_hull_meV_per_atom": 34, "magnetic_order": "ferromagnetic", "kind_of_order_is_decided_in_this_method": false}, "notes_on_the_results": {"notes": ["The atoms of so soft a crystal can stay where the learned potential left them, with forces under the limit, so the outer atoms' moves are unsure.", "Another cut of this face gives 0.41 J/m², as the mean of its two sides.", "Another cut of this face gives 0.4 J/m².", "The remaining notes are on the crystal's structure and ground state.", "The magnetic order is undecided, since a rougher run with opposed spins, which are slight within the atomic spheres, ended near or below parallel spins and wasn't followed up."]}, "run_times": {"this_property": ["The learned potential PET-OMat, first guess at the structure, which DFT may not use (8 atoms): 7 s on 4 vCPUs (Intel Xeon).", "The learned potential PET-OMat, screening and relaxations of candidate slabs, 3 runs (at most 96 atoms): from 52 s (1 face) to 5.2 min (14 faces) on 16 vCPUs (AMD EPYC), summing to 7.1 min.", "r²SCAN relaxation in a fixed cell, 7 runs (spin-polarised, cell with vacuum): from 42 s (8 atoms, 49 k-points, 5 steps) to 27 min (48 atoms, 12 k-points, 7 steps) on 16 vCPUs, summing to 77 min.", "r²SCAN single point (8 atoms, 100 k-points, spin-polarised, cell with vacuum): 3.4 min on 4 vCPUs (Intel Xeon).", "r²SCAN single point, 10 runs (spin-polarised): from 84 s (8 atoms, 600 k-points) to 18 min (48 atoms, 20 k-points, cell with vacuum) on 16 vCPUs, summing to 64 min.", "Together these used 40 vCPU-hours.", "These runs were for 6 cuts of its faces together."]}}